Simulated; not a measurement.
{"material": "amorphous SiO₂/largely crystalline HfO₂ with an oxide layer of 75% Y and 25% Ga", "family": "dipole layers between amorphous silica and largely crystalline hafnia", "design": {"dopant": "Ga", "codopant": "Y", "share": 75}, "added_cations_1e14_per_cm2": {"Ga": 1.81, "Y": 5.44}, "method": "Learned potentials made this structure. NEP89 quenched the two films, and PET-MAD relaxed them, and then, with every mass set to 25 u, melted the middle of the stack at 5000 K, held it at 3200 K for 4.5 ps, cooled it to 1400 K in 9 ps and then to 100 K, and relaxed it. r²SCAN at 500 eV (PAW, Γ point, dipole correction) then relaxed it for up to 12 steps, towards 0.12 eV/Å. Atoms tagged 0 stayed where the potentials put them, and those tagged 2 moved as one body. The undoped stacks' and crystalline oxides' values were calculated beforehand in the DFT code, with the same PAW files. A threshold shift is the vacuum step of a blank, which is the same stack with a layer of HfO₂, less this stack's.", "check_against_measurements": "This method missed its check: for six elements, differences between mean shifts were 0.32 V off, where 0.25 was allowed and predicting no change gives 0.44. That supports a large change's direction, and not its size. The other quantities are unchecked. No measured shift was compared for Ga. Measured with Y alone, in other stacks: −0.14 V for 0.1 nm of its oxide, and −0.22 V for 0.7 nm (Zheng et al., IEEE Transactions on Electron Devices, 2022).", "limits": "There is no silicon channel, gate metal or fixed charge, and the layer was put at the interface by hand. The potentials have no explicit long-range electrostatics. PET-MAD's energies favour large dipoles more than r²SCAN's do, so it probably exaggerates differences between layers. The slab's free faces can set its gap. The melt's height is fixed by an assumed volume for each oxide, which the added thickness mostly repeats.", "note": "This is one small glass. Its step scatters from glass to glass by 0.6 to 1.2 V, depending on the layer, so only the mean of many is a prediction. A state's shares are as the DFT code divides it among the atoms, and another division would give other shares.", "zero_of_the_shifts": "The blank only adds HfO₂ to HfO₂, which should shift nothing, yet its vacuum step lies 0.26 ± 0.05 V from that of the stack with no layer, for an unknown cause. So the zero of these shifts is unsure by about that much, and those from the blank were mostly more negative than the measured ones. This layer's mean shift is negative from the blank and positive from the stack with no layer, so the calculation doesn't show which way it moves a threshold.", "threshold_shift_of_all_cells_V": {"mean": -0.229, "standard_error": 0.067, "cells": 128, "mean_from_the_stack_with_no_layer": 0.036}, "r2SCAN": {"vacuum_step_hafnia_less_silica_eV": -1.085, "slab_gap_eV": 4.067, "highest_filled_state_shares": {"O": 0.95, "Si": 0.0, "Hf": 0.04, "Y": 0.01, "Ga": 0.0}, "lowest_empty_state_shares": {"O": 0.43, "Si": 0.01, "Hf": 0.52, "Y": 0.02, "Ga": 0.02}, "threshold_shift_V": -0.298, "largest_force_left_eV_per_angstrom": 0.053, "dopants": {"Ga": {"effective_coordination_number": 4.4, "oxygen_bond_angstrom": 1.889, "share_of_its_oxygens_on_Si": 0.44, "share_of_its_oxygens_on_Hf": 0.56}, "Y": {"effective_coordination_number": 4.5, "oxygen_bond_angstrom": 2.213, "share_of_its_oxygens_on_Si": 0.48, "share_of_its_oxygens_on_Hf": 0.48}}, "Si_O_Si_bridges": 42, "oxygens_on_one_Si": 12, "O_O_bonds": 0}, "structure_from_the_learned_potentials": {"cell_angstrom": [10.5, 10.5, 29.0], "elements": "O O O O O O O O Si O Si O O O Si O Si O O Si O Si O O Si Si Si O O O Si O O O Si O Si O O O Si O O O O O O O O Si Si Si Si O Si O O O O Si O O Si O Si O Si O O O Si Si Hf O O Hf Hf O O O O Hf O O O O O Hf O Hf O O O O Hf O O Hf O Hf O Hf O O O O O O Hf O O O O Hf Hf Hf O Hf O O Hf O O O Hf O Hf O O O Hf Hf O O Hf O Hf O O O Hf O Hf O O Y Y O Y O Y Ga O O Y O O Y O Ga O O O O", "tags": "00101010110110110010100000011110010101010110100010100010111100111010101121212222121221211112112121121212221122221211212211212212212211211112121111111111111111111111", "positions_angstrom": [[5.346, 7.885, 5.642], [6.791, 5.822, 6.042], [6.697, 3.892, 12.244], [0.037, 2.566, 6.858], [7.826, 6.191, 12.329], [3.437, 4.273, 8.276], [10.307, 2.106, 15.072], [1.665, 0.792, 5.889], [2.961, 9.447, 10.564], [7.941, 2.328, 10.437], [1.586, 2.216, 6.652], [7.257, 5.069, 10.01], [1.724, 10.191, 9.828], [2.336, 8.826, 7.388], [8.268, 0.972, 9.544], [1.926, 5.235, 11.032], [7.77, 0.373, 6.49], [4.191, 5.452, 6.018], [5.208, 5.94, 11.662], [1.474, 7.513, 7.864], [7.563, 10.401, 10.494], [8.383, 5.905, 6.312], [7.542, 0.557, 8.086], [5.347, 9.317, 7.838], [9.937, 8.491, 6.102], [5.214, 8.133, 8.953], [2.143, 9.734, 6.027], [3.661, 2.243, 12.733], [3.577, 7.656, 16.23], [3.826, 8.348, 9.771], [0.88, 1.02, 10.359], [5.153, 6.782, 8.037], [8.458, 3.424, 8.177], [8.06, 1.949, 13.194], [2.932, 2.97, 9.092], [3.85, 0.182, 11.109], [5.375, 6.476, 6.44], [6.202, 9.092, 12.409], [8.534, 5.994, 7.937], [10.428, 6.695, 11.8], [9.028, 3.075, 6.679], [9.166, 7.715, 14.038], [9.972, 5.013, 9.805], [8.937, 9.77, 6.191], [8.655, 8.524, 11.595], [9.098, 7.178, 5.565], [3.725, 9.862, 5.586], [1.899, 6.135, 7.085], [9.92, 0.924, 9.604], [8.52, 4.809, 9.047], [7.166, 8.994, 11.143], [2.922, 4.879, 6.846], [5.168, 9.394, 6.209], [10.449, 7.977, 7.556], [9.051, 7.231, 12.516], [0.84, 8.941, 5.323], [6.464, 8.11, 9.959], [1.668, 2.461, 10.19], [0.76, 0.68, 12.0], [3.773, 1.651, 14.254], [6.382, 10.398, 5.776], [2.355, 1.893, 8.038], [0.617, 5.979, 10.484], [4.206, 2.603, 10.05], [7.218, 2.418, 11.903], [8.192, 1.866, 5.982], [4.378, 1.687, 11.38], [2.261, 3.598, 6.054], [1.282, 7.113, 9.44], [8.988, 4.465, 5.827], [1.175, 2.414, 15.897], [6.688, 5.354, 11.529], [3.953, 2.421, 23.252], [2.591, 2.398, 15.038], [2.664, 4.174, 23.622], [5.233, 7.869, 17.443], [1.287, 4.173, 22.152], [0.165, 9.423, 21.856], [7.945, 5.916, 21.662], [7.94, 9.418, 21.661], [6.278, 8.154, 15.708], [3.95, 9.421, 23.253], [1.574, 3.888, 19.821], [5.418, 5.922, 21.854], [5.104, 7.671, 23.673], [6.79, 4.09, 19.709], [2.691, 9.421, 21.67], [5.44, 4.294, 18.02], [6.344, 3.964, 16.33], [2.264, 6.051, 16.171], [5.283, 1.53, 14.87], [7.909, 7.67, 23.614], [4.106, 0.597, 19.909], [6.275, 6.206, 18.073], [1.287, 7.674, 22.154], [1.205, 5.867, 18.256], [2.659, 0.671, 23.624], [3.004, 9.352, 19.579], [1.49, 9.353, 18.244], [3.955, 5.921, 23.25], [9.205, 0.631, 19.856], [6.538, 4.173, 22.147], [1.434, 1.136, 16.916], [10.35, 7.674, 23.677], [5.106, 4.172, 23.675], [2.661, 7.674, 23.626], [7.188, 1.854, 17.797], [4.094, 4.25, 19.875], [9.198, 9.421, 23.245], [2.695, 5.925, 21.669], [0.168, 2.423, 21.856], [5.414, 9.423, 21.857], [9.232, 4.459, 19.333], [9.2, 2.422, 23.246], [5.551, 0.657, 18.431], [0.184, 0.553, 18.493], [5.101, 0.672, 23.677], [3.14, 2.461, 19.673], [7.908, 0.674, 23.61], [10.348, 0.672, 23.674], [0.183, 7.658, 18.404], [4.001, 7.607, 19.226], [7.911, 4.174, 23.623], [6.808, 7.738, 20.093], [6.531, 0.673, 22.145], [7.942, 2.43, 21.662], [8.058, 9.36, 19.574], [0.17, 5.924, 21.861], [10.352, 4.171, 23.676], [1.574, 0.825, 19.943], [1.285, 0.673, 22.152], [9.2, 5.92, 23.248], [9.322, 7.718, 19.91], [3.702, 5.371, 17.578], [6.534, 7.673, 22.144], [4.124, 9.785, 17.681], [2.876, 5.863, 19.51], [7.912, 10.423, 15.078], [9.482, 9.446, 17.852], [2.693, 2.419, 21.67], [7.938, 6.125, 19.362], [5.415, 2.423, 21.857], [8.247, 2.497, 19.448], [9.936, 2.405, 18.185], [1.175, 3.891, 16.643], [8.482, 8.278, 15.994], [2.225, 9.425, 16.151], [1.599, 7.646, 20.061], [9.619, 0.498, 13.763], [6.65, 9.387, 18.041], [7.306, 2.316, 15.542], [1.927, 10.046, 13.032], [0.846, 9.804, 14.442], [2.58, 5.843, 14.291], [5.913, 9.798, 14.329], [5.9, 1.48, 11.811], [0.908, 7.584, 16.364], [3.203, 6.316, 12.31], [2.512, 8.658, 11.948], [0.313, 4.117, 18.398], [4.444, 2.389, 18.072], [3.441, 10.496, 14.148], [6.738, 0.663, 20.05], [8.931, 6.762, 17.631]]}, "structure_after_r2SCAN": {"cell_angstrom": [10.5, 10.5, 29.0], "elements": "O O O O O O O O Si O Si O O O Si O Si O O Si O Si O O Si Si Si O O O Si O O O Si O Si O O O Si O O O O O O O O Si Si Si Si O Si O O O O Si O O Si O Si O Si O O O Si Si Hf O O Hf Hf O O O O Hf O O O O O Hf O Hf O O O O Hf O O Hf O Hf O Hf O O O O O O Hf O O O O Hf Hf Hf O Hf O O Hf O O O Hf O Hf O O O Hf Hf O O Hf O Hf O O O Hf O Hf O O Y Y O Y O Y Ga O O Y O O Y O Ga O O O O", "tags": "00101010110110110010100000011110010101010110100010100010111100111010101121212222121221211112112121121212221122221211212211212212212211211112121111111111111111111111", "positions_angstrom": [[5.346, 7.885, 5.642], [6.791, 5.822, 6.042], [6.378, 3.751, 12.008], [0.037, 2.566, 6.858], [7.997, 5.749, 12.425], [3.437, 4.273, 8.276], [10.386, 2.236, 14.83], [1.665, 0.792, 5.889], [2.933, 9.398, 10.489], [7.93, 2.243, 10.361], [1.586, 2.216, 6.652], [7.277, 5.076, 10.01], [1.732, 10.176, 9.733], [2.336, 8.826, 7.388], [8.377, 0.925, 9.488], [2.075, 5.106, 10.779], [7.77, 0.373, 6.49], [4.191, 5.452, 6.018], [5.344, 6.09, 11.674], [1.474, 7.513, 7.864], [8.068, 10.239, 10.525], [8.383, 5.905, 6.312], [7.542, 0.557, 8.086], [5.347, 9.317, 7.838], [9.937, 8.491, 6.102], [5.214, 8.133, 8.953], [2.143, 9.734, 6.027], [3.742, 2.227, 12.546], [3.598, 7.697, 15.955], [3.812, 8.265, 9.757], [0.918, 1.031, 10.245], [5.153, 6.782, 8.037], [8.458, 3.424, 8.177], [8.028, 2.102, 13.087], [2.932, 2.97, 9.092], [3.875, 0.097, 11.004], [5.375, 6.476, 6.44], [6.583, 9.02, 12.344], [8.534, 5.994, 7.937], [10.61, 6.408, 11.837], [9.028, 3.075, 6.679], [9.214, 7.649, 13.807], [10.007, 4.946, 9.745], [8.937, 9.77, 6.191], [8.715, 7.912, 11.186], [9.098, 7.178, 5.565], [3.725, 9.862, 5.586], [1.899, 6.135, 7.085], [10.016, 1.041, 9.406], [8.52, 4.809, 9.047], [7.42, 8.842, 11.011], [2.922, 4.879, 6.846], [5.168, 9.394, 6.209], [10.449, 7.977, 7.556], [9.148, 6.917, 12.397], [0.84, 8.941, 5.323], [6.502, 8.191, 9.857], [1.725, 2.462, 10.199], [0.721, 0.671, 11.861], [3.792, 1.661, 14.071], [6.382, 10.398, 5.776], [2.355, 1.893, 8.038], [0.702, 5.852, 10.405], [4.271, 2.508, 9.916], [7.147, 2.363, 11.777], [8.192, 1.866, 5.982], [4.44, 1.589, 11.233], [2.261, 3.598, 6.054], [1.274, 7.103, 9.438], [8.988, 4.465, 5.827], [1.242, 2.508, 15.666], [6.708, 5.276, 11.537], [3.954, 2.488, 22.948], [2.65, 2.497, 14.814], [2.665, 4.241, 23.318], [5.251, 7.923, 17.176], [1.288, 4.24, 21.848], [0.166, 9.49, 21.551], [7.946, 5.983, 21.357], [7.94, 9.485, 21.356], [6.321, 8.188, 15.468], [3.95, 9.488, 22.948], [1.566, 3.954, 19.546], [5.419, 5.989, 21.55], [5.105, 7.738, 23.369], [6.783, 4.153, 19.436], [2.692, 9.488, 21.365], [5.423, 4.349, 17.754], [6.217, 4.085, 15.997], [2.272, 6.094, 15.928], [5.285, 1.519, 14.71], [7.91, 7.737, 23.309], [4.11, 0.666, 19.616], [6.265, 6.249, 17.802], [1.288, 7.741, 21.849], [1.192, 5.927, 18.005], [2.66, 0.738, 23.319], [3.008, 9.421, 19.292], [1.48, 9.423, 17.975], [3.956, 5.988, 22.946], [9.21, 0.7, 19.563], [6.539, 4.24, 21.843], [1.489, 1.236, 16.686], [10.351, 7.741, 23.373], [5.106, 4.239, 23.37], [2.662, 7.741, 23.321], [7.154, 1.986, 17.513], [4.084, 4.305, 19.594], [9.199, 9.488, 22.94], [2.696, 5.992, 21.364], [0.168, 2.49, 21.552], [5.415, 9.49, 21.553], [9.226, 4.525, 19.05], [9.201, 2.489, 22.941], [5.535, 0.731, 18.133], [0.18, 0.625, 18.205], [5.102, 0.739, 23.372], [3.128, 2.52, 19.378], [7.909, 0.741, 23.305], [10.349, 0.739, 23.369], [0.188, 7.722, 18.129], [4.001, 7.672, 18.95], [7.912, 4.241, 23.318], [6.799, 7.817, 19.777], [6.532, 0.74, 21.84], [7.943, 2.497, 21.357], [8.056, 9.434, 19.269], [0.171, 5.991, 21.556], [10.353, 4.238, 23.371], [1.572, 0.888, 19.651], [1.286, 0.74, 21.847], [9.2, 5.987, 22.943], [9.315, 7.79, 19.614], [3.696, 5.429, 17.324], [6.535, 7.74, 21.839], [4.116, 9.842, 17.399], [2.88, 5.93, 19.235], [7.946, 10.468, 14.859], [9.483, 9.511, 17.566], [2.694, 2.486, 21.366], [7.93, 6.188, 19.074], [5.416, 2.49, 21.552], [8.24, 2.564, 19.165], [9.926, 2.479, 17.895], [1.225, 3.978, 16.409], [8.532, 8.317, 15.711], [2.251, 9.467, 15.923], [1.604, 7.717, 19.765], [9.623, 0.667, 13.609], [6.64, 9.475, 17.752], [7.255, 2.468, 15.31], [1.844, 10.038, 12.907], [0.758, 9.862, 14.313], [2.613, 5.773, 14.076], [5.976, 9.83, 14.122], [5.957, 1.256, 11.67], [0.924, 7.628, 16.101], [3.248, 6.261, 12.138], [2.455, 8.639, 11.871], [0.31, 4.184, 18.131], [4.427, 2.455, 17.779], [3.387, 10.528, 13.97], [6.743, 0.755, 19.736], [8.929, 6.813, 17.353]]}, "run_times": ["melt and quench of 2 cells with the learned potential PET-MAD, 64 runs (164 atoms): 2,831 to 5,038 s each on 4 vCPUs (AMD EPYC, Intel Xeon).", "r²SCAN relaxation, 128 runs (164 atoms): 103 to 878 s each on 16 vCPUs (AMD EPYC, Intel Xeon).", "HSE06 single point, 4 runs (164 atoms): 434 to 702 s each on 16 vCPUs (AMD EPYC, Intel Xeon)."]}